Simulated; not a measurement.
{"formula": "K3Ag2CdCl9", "space_group": "P-3m1", "property": "band gap", "method": {"name": "HSE06, without phonons or spin–orbit coupling", "program": "dft", "known_error": "In our tests HSE06 closed several narrow gaps, of up to 0.3 eV, and an optical one of 0.75 eV. A zero can also be false where the real crystal has a lower symmetry."}, "notes": ["The calculation keeps the crystal's symmetry, so it could miss a gap that needs orbitals or charges to order, or atoms to pair."], "caution": "The crystal's structure or ground state is in some doubt; see the notes after the results.", "structure": {"cell": {"a": 7.168, "c": 8.794}, "sites": [["K", "1a", 0, 0, 0], ["K", "2d", "1/3", "2/3", 0.3367], ["Ag", "2d", "1/3", "2/3", 0.8392], ["Cd", "1b", 0, 0, 0.5], ["Cl", "3e", 0.5, 0, 0], ["Cl", "6i", 0.1676, 0.8324, 0.6695]], "relaxed_in": "r²SCAN+rVV10", "starting_structure": "a calculated one from the Alexandria database"}, "values": {"band_gap_eV": 0.0}, "ground_state": {"method": "r²SCAN+rVV10", "program": "dft", "energy_above_hull_meV_per_atom": 46, "band_gap_eV": 0.0, "magnetic_order": "none"}, "notes_on_the_results": {"notes": ["The remaining notes are on the crystal's structure and ground state.", "The ground state's Fermi level lies about 0.5 eV below a gap of about 2.4 eV, with 2 holes between them for every 15 atoms.", "By the formula's charges, there are holes on its Ag or its anions, which r²SCAN+rVV10 may spread too far. So the real crystal may have moments or a gap, as most other salts with such holes do in our calculations."]}, "run_times": {"this_property": ["HSE06 single point with band energies (15 atoms, 36 k-points, bands at 4 k-points): 48 s on 16 vCPUs (Intel Xeon).", "HSE06 single point (15 atoms, 36 k-points): 26 s on 16 vCPUs (Intel Xeon).", "Together these used 20 vCPU-minutes."]}}